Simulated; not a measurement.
{"formula": "Bi2(SeO3)3", "space_group": "P2_1/c", "property": "point defect", "of": {"defect": "C on O's site", "site": ["O", "4e", 0.057, 0.0506, 0.4326]}, "method": {"name": "DD-RSH-CAM supercell at one k-point, with the atoms held where r²SCAN left them after a search in PBEsol, and corrected for its size", "program": "VASP 6.6.1, with our DFT code for the band gap and the permittivities, and pydefect 0.10.1 for the correction", "known_error": "Four deep acceptors' levels were 0.4 to 1.2 eV deeper than measured."}, "notes": ["VASP then ran DD-RSH-CAM on six of the defect's structures and on the perfect cell, with the atoms held. Those are the states that were stable in r²SCAN or might become so, and the hybrid hasn't tested any other charge. The valence-band top is the perfect cell's highest level, moved by r²SCAN's step from its k-point to the true top, and the gap of 5.9 eV is DD-RSH-CAM's by our DFT code. These values leave out spin–orbit coupling, which narrows the ground state's gap by 0.72 eV. DD-RSH-CAM's share of exact exchange falls from 100% at short range to 24% at long range, which is the inverse of the crystal's electronic permittivity, and is half way between at 0.4 Å.", "In our tests on nine oxides of Zn, Cd or main-group metals, DD-RSH-CAM's gap was always wider than the measured one, by 0.7 eV on average. So this gap may be too wide, and levels may lie nearer one edge or both than is given.", "The remaining notes are on the crystal's structure and ground state.", "With spin–orbit coupling a gap in r²SCAN is usually too narrow, so it needn't be nearer the real one than the gap without."], "caution": "Some of these results are doubtful; see the notes after them.", "values": {"host_band_gap_eV": 5.86, "stable_charges": null, "transition_levels": [{"charges": "+4/+3", "above_valence_band_eV": null, "below_conduction_band_eV": null}, {"charges": "+3/+2", "above_valence_band_eV": null, "below_conduction_band_eV": null}, {"charges": "+2/+1", "above_valence_band_eV": null, "below_conduction_band_eV": null}, {"charges": "+1/0", "above_valence_band_eV": null, "below_conduction_band_eV": null}, {"charges": "0/-2", "above_valence_band_eV": null, "below_conduction_band_eV": null}]}, "structure": {"cell": {"a": 13.543, "b": 4.735, "c": 15.402, "beta": 117.67}, "sites": [["Bi", "4e", 0.1534, 0.1377, 0.3439], ["Bi", "4e", 0.3313, 0.1332, 0.6887], ["Se", "4e", 0.0682, 0.7165, 0.1234], ["Se", "4e", 0.3293, 0.6224, 0.5185], ["Se", "4e", 0.4286, 0.5934, 0.8673], ["O", "4e", 0.0452, 0.6505, 0.7181], ["O", "4e", 0.057, 0.0506, 0.4326], ["O", "4e", 0.1567, 0.0551, 0.6827], ["O", "4e", 0.2131, 0.7039, 0.4109], ["O", "4e", 0.288, 0.6789, 0.6061], ["O", "4e", 0.2976, 0.0359, 0.293], ["O", "4e", 0.3179, 0.2377, 0.0102], ["O", "4e", 0.4127, 0.5573, 0.3395], ["O", "4e", 0.4892, 0.0337, 0.3003]], "relaxed_in": "r²SCAN", "starting_structure": "a measured one from the Crystallography Open Database"}, "ground_state": {"method": "r²SCAN", "program": "our DFT code", "energy_above_hull_meV_per_atom": 0, "magnetic_order": "none"}, "notes_on_the_results": {"notes": ["Charges from +4 to −2 were calculated, in a supercell of 112 atoms whose images lie 9.5 Å apart. There, at one mean-value k-point, away from Γ, VASP relaxed 23 defect structures with PBEsol, and then, with r²SCAN, the best at each charge that the defect held. A relaxation stops, often at its first step in the second functional, once it is predicted to gain under 4 meV more in the first or 8 meV in the second, and that gain is counted. One that runs out of steps may have up to 50 meV left. The size correction (after Kumagai and Oba) uses a static permittivity of 15 to 26 by axis. Of three sites it is on the one that is lowest at a charge of −2, by 0.47 and 0.58 eV in PBEsol. Its other charges were started only there, and on another site its levels may differ. Of the nine sites that O has, only three were calculated.", "As the Fermi level rises through the gap, the defect's charge seems to go from +4 to +3, then +2, then +1, then 0, then −2. (+4/+3) isn't settled, and came out 2.52 eV above the valence-band top and 3.35 eV below the conduction-band bottom. (+3/+2) isn't settled, and came out 2.57 eV above the valence-band top and 3.30 eV below the conduction-band bottom. (+2/+1) isn't settled, and came out 3.05 eV above the valence-band top and 2.81 eV below the conduction-band bottom. (+1/0) isn't settled, and came out 3.21 eV above the valence-band top and 2.65 eV below the conduction-band bottom. (0/−2) isn't settled: at a charge of −1, the search for a trapped hole found only one that has at most a quarter of its orbital on any one atom, and whose depth this method can't give. Such a carrier can still be a small polaron that one atom shares with its neighbours. By r²SCAN or r²SCAN+rVV10, with the self-interaction taken out, most that we examined had over two thirds of their orbital on seven atoms. Whatever that state's energy, the charges 0 and −2 cross 3.46 eV above the valence-band top and 2.40 eV below the conduction-band bottom. The charge of 0 may not be stable at all, since the state at a charge of −1 may lie lower.", "Counting from the valence-band top, the study from r²SCAN's energies, in HSE06's gap of 4.8 eV, has (+4/+3) at 1.66 eV; (+3/+2) at 1.69 eV; (+2/+1) at 2.26 eV; (+1/0) at 2.30 eV; (0/−2) unsettled at 2.63 eV. That puts (+4/+3) 3.12 eV, (+3/+2) 3.09 eV, (+2/+1) 2.52 eV and (+1/0) 2.48 eV below HSE06's conduction-band bottom. Not all of that study's levels are settled.", "At a charge of −2, it has 1 O at 1.23 Å and 1 Bi at 2.31 Å, where O had 1 Se at 1.70 Å and 1 Bi at 2.32 Å (of which 1 Se is now 1.91 Å away), and lies 1.8 Å off the site, and one Se atom has moved 1.8 Å off its site. At a charge of 0, it has 1 O at 1.19 Å, where O had 1 Se at 1.70 Å and 1 Bi at 2.32 Å (of which 1 Bi is now 2.57 Å away and 1 Se is now 2.24 Å away), and lies 1.3 Å off the site, and one Se atom has moved 1.6 Å off its site. At a charge of +1, with one unpaired electron and 58% of the atoms' spin on one Se, it has 1 O at 1.14 Å, where O had 1 Se at 1.70 Å and 1 Bi at 2.32 Å (of which 1 Bi is now 2.86 Å away and 1 Se is now 2.75 Å away), and lies 1.4 Å off the site, and one Se atom has moved 1.8 Å off its site. At a charge of +2, it has 1 O at 1.17 Å, where O had 1 Se at 1.70 Å and 1 Bi at 2.32 Å (of which 1 Bi is now 2.57 Å away and 1 Se is now 2.38 Å away), and lies 1.4 Å off the site, and one Se atom has moved 1.4 Å off its site. At a charge of +3, with one unpaired electron and 78% of the atoms' spin on one Se and one O, it has 1 O at 1.15 Å, where O had 1 Se at 1.70 Å and 1 Bi at 2.32 Å (of which 1 Bi is now 2.80 Å away and 1 Se is now 2.75 Å away), and lies 1.6 Å off the site, and one Se atom has moved 1.7 Å off its site.", "At a charge of +2, DD-RSH-CAM leaves a force of 3.2 eV/Å, net of any in the perfect cell, on an atom, so that state might gain up to some tenths of an eV by relaxing.", "No charge more positive than +4 was calculated, though it may reach one, so a level may be missing. Only the nearest neighbours are listed, so longer bonds may be left out.", "The remaining notes are on the crystal's structure and ground state.", "The ground state's band edges weren't searched for again with spin–orbit coupling, so its gap with that may be too wide.", "Without spin–orbit coupling, a wide gap in r²SCAN of an oxide of Bi is typically within about 10% of the measured edge of absorption."]}, "run_times": {"this_property": ["Our DFT code, r²SCAN DFPT permittivity and Born charges with their ground state (56 atoms, 15 k-points, further k-points of its own for the field's response): 77 s on 16 vCPUs (AMD EPYC).", "Our DFT code, RPA@r²SCAN dielectric matrix at one q-point with its ground state (56 atoms, 2 k-points, 3,649 empty bands, 100 eV screening cutoff): 7.0 min on 16 vCPUs (AMD EPYC).", "Our DFT code, DD-RSH-CAM single point (56 atoms, 8 k-points): 4.5 min on 32 vCPUs (Intel Xeon).", "Our DFT code, DD-RSH-CAM's screened stand-in single point with band energies (56 atoms, 8 k-points, bands at 5 k-points): 8.4 min on 32 vCPUs (Intel Xeon).", "Our DFT code, HSE06 single point with band energies (56 atoms, 8 k-points, bands at 5 k-points): 7.0 min on 32 vCPUs (AMD EPYC).", "Our DFT code, r²SCAN single point with band energies (56 atoms, 30 k-points, bands at 4 k-points): 17 s on 16 vCPUs (AMD EPYC).", "Our DFT code, r²SCAN DFPT Γ-point phonons, permittivity and Born charges with their ground state (56 atoms, 15 k-points, further k-points of its own for the field's response): 7.0 min on 16 vCPUs (AMD EPYC).", "pydefect, finite-size charge corrections, 35 runs: 2 to 6 s each on 4 vCPUs, summing to 1.7 min.", "Its runs, timed or not, include those on the perfect crystal, and the semilocal search for the defect's structures."]}}